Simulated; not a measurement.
{"formula": "NaNbS6", "space_group": "Cc", "property": "dielectric response", "method": {"name": "r²SCAN perturbation theory, at 0 K", "program": "dft", "known_error": "In our tests against measurements, in r²SCAN, electronic permittivities over 5, in transition metals' compounds, were typically 16% too high (12 crystals), and static ones under 20 in those compounds were 13% off (10, mostly measured at room temperature)."}, "notes": ["The indices and the reflectance, at normal incidence, hold well below the gap and above the vibrations, and the polarisability is by Clausius and Mossotti's relation. A single permittivity is a mean over directions, and the single index and the reflectance follow from the mean electronic permittivity. The principal indices are listed lowest first, and the birefringence is their spread.", "Tensors have x along a and y in the plane of a and b, and a Born tensor is that of the atom at its site's listed position, with a row for each direction of the field. An element's sites are numbered in the structure's order.", "The listed frequencies are harmonic, at Γ and transverse, with each degenerate set given once. Stability away from Γ wasn't calculated.", "The static permittivity is for a cell that keeps its shape, so it leaves out any part from a piezoelectric strain.", "The remaining notes are on the crystal's structure and ground state.", "The gap in r²SCAN is typically 20 to 30% too narrow, by our tests."], "caution": "Some of these results are doubtful; see the notes after them.", "values": {"static_permittivity": 8.75, "electronic_permittivity": 5.87, "ionic_permittivity": 2.88, "refractive_index": 2.42, "principal_refractive_indices": [2.237, 2.266, 2.735], "birefringence": 0.498, "reflectance_below_the_gap": 0.173, "electronic_polarisability_Å3_per_formula_unit": 25.6, "static_permittivity_tensor": [[8.03, 0, -0.78], [0, 8.21, 0], [-0.78, 0, 10.0]], "electronic_permittivity_tensor": [[5.02, 0, -0.2], [0, 5.14, 0], [-0.2, 0, 7.47]], "born_charges_e": [{"site": "Na", "mean": 1.4, "tensor": [[1.52, 0.17, 0.17], [-0.14, 1.53, 0.06], [0.15, 0.16, 1.15]]}, {"site": "Nb", "mean": 2.07, "tensor": [[1.36, -0.28, -0.71], [-0.32, 1.51, -0.19], [-0.83, -0.29, 3.35]]}, {"site": "S1", "mean": -0.39, "tensor": [[0.01, 0.27, 0.25], [0.85, -0.43, 0.63], [0.53, 0.83, -0.74]]}, {"site": "S2", "mean": -0.25, "tensor": [[0.1, 0.55, 0.6], [0.21, -0.22, 0.02], [0.78, 0.41, -0.63]]}, {"site": "S3", "mean": -0.41, "tensor": [[-0.77, 0.05, 0.36], [0.35, 0.25, -0.44], [-0.25, -0.65, -0.71]]}, {"site": "S4", "mean": -0.79, "tensor": [[-0.54, 0.45, -0.36], [0.29, -0.95, 0.09], [-0.53, -0.04, -0.89]]}, {"site": "S5", "mean": -0.79, "tensor": [[-1.22, 0.04, -0.29], [0.26, -0.4, 0.21], [0.09, 0.29, -0.73]]}, {"site": "S6", "mean": -0.84, "tensor": [[-0.46, 0.22, -0.01], [0.55, -1.27, 0.39], [0.06, -0.17, -0.8]]}], "infrared_active_frequencies_cm-1": [55, 79, 80, 84, 104, 106, 112, 124, 132, 133, 142, 146, 151, 160, 175, 184, 187, 191, 195, 199, 202, 212, 219, 229, 244, 254, 262, 273, 274, 278, 281, 285, 286, 294, 309, 321, 327, 334, 343, 507, 509, 512, 513, 521, 521], "permittivity_that_each_adds": [0.08, 0.31, 0.0, 0.37, 0.14, 0.03, 0.65, 0.28, 0.0, 0.09, 0.01, 0.01, 0.06, 0.14, 0.0, 0.0, 0.0, 0.07, 0.02, 0.08, 0.0, 0.0, 0.08, 0.01, 0.06, 0.01, 0.0, 0.01, 0.0, 0.0, 0.0, 0.18, 0.01, 0.01, 0.02, 0.04, 0.0, 0.03, 0.03, 0.03, 0.0, 0.01, 0.01, 0.02, 0.0], "other_optical_frequencies_cm-1": [], "highest_polar_longitudinal_frequency_cm-1": 524}, "structure": {"cell": {"a": 7.547, "b": 12.801, "c": 7.237, "beta": 97.36}, "sites": [["Na", "4a", 0, 0.1685, 0], ["Nb", "4a", 0.0086, 0.4862, 0.2526], ["S", "4a", 0.1035, 0.3618, 0.517], ["S", "4a", 0.1598, 0.3907, 0.0101], ["S", "4a", 0.2576, 0.0268, 0.4687], ["S", "4a", 0.3117, 0.1402, 0.2825], ["S", "4a", 0.3347, 0.4707, 0.1999], ["S", "4a", 0.401, 0.1943, 0.826]], "relaxed_in": "r²SCAN", "starting_structure": "a calculated one from the Materials Cloud three-dimensional crystals database, as copied in the data set Massive Atomic Diversity"}, "ground_state": {"method": "r²SCAN", "program": "dft", "energy_above_hull_meV_per_atom": 0, "magnetic_order": "none"}, "notes_on_the_results": {"notes": ["The k-mesh may be coarse for the vibrations. It wasn't refined further, since a small error in their forces would change the static permittivity by under 4%.", "Of the 2.88 that the ions add to the mean permittivity, 0.65 comes from the vibration at 112 cm⁻¹ (kinetic energy 69% Na and 24% S), 0.37 from that at 84 cm⁻¹ (48% S and 46% Na) and 0.31 from that at 79 cm⁻¹ (46% S and 45% Na). The polar vibrations' mean frequency, weighted by what each adds and taken over inverse squares, is 115 cm⁻¹. That leaves out those under 79 cm⁻¹, which together add only 0.08.", "The lowest optical vibration's kinetic energy is 98% S, and the highest one's 100% S."]}, "run_times": {"this_property": ["r²SCAN DFPT Γ-point phonons, permittivity and Born charges with their ground state (16 atoms, 60 k-points, further k-points of its own for the field's response): 1.7 min on 16 vCPUs (Intel Xeon)."]}}